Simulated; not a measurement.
{"film": "hydrogenated amorphous silicon carbide (SiC:H) with 42% H", "gas": "H₂O", "bond": "Si–C", "reaction": "Si–C + H₂O → Si–OH + H–C", "method": "Plane-wave PAW DFT in VASP 6.6.1, at Γ, in fixed periodic cells with one molecule and no spin. The learned potential PET-MAD, with D3(BJ), proposed paths from each bond's roomiest sides, chose the bonds that DFT repeats, and chose the optimiser's steps. r²SCAN+rVV10 converged every minimum and saddle on its own forces at 400 eV, and relaxed down both sides of each saddle. Vibrations, and the energies that an outcome or a doubt quotes, are also at those settings. The other energies are single points at those structures, at 600 eV and with harder PAW datasets for most non-metals, in r²SCAN+rVV10, r²SCAN, rev-vdW-DF2 and PBE0-D3(BJ), of which the last three may prefer other structures. The top and the products were also tried as a triplet and with opposed spins, in r²SCAN+rVV10.", "cells": "The film is modelled by 5 periodic cells, with no surface, which were chosen from 12 for a low energy and a wide gap. Each was built from chosen groups, with no dangling bond, by Wooten, Winer and Weaire's bond switching on our own rough springs, at a chosen 1.95 g/cm³, so its chemistry is assumed, and a deposited film has more defects. The learned potential PET-MAD-S 1.6 then relaxed each, with or without a brief anneal, and kept whichever of 70 or more local disturbances lowered it, and r²SCAN+rVV10 relaxed it to zero stress. This record uses 3 of them, with their atoms relaxed again in VASP.", "atoms_in_a_cell": {"Si": 40, "C": 44, "H": 60}, "check_against_measurements": "These reactions missed our check against the literature, which is thin, and covers only H₂O and H₂ at Si–O, Ge–O, Si–Si and Si–N. With zero-point energies, r²SCAN+rVV10's lowest energies of reaction were 0.5 to 1.6 eV under four measured enthalpies, in silica, a sodium silicate and amorphous silicon, with one sign right. That mean error of 1.1 eV, or 530% of their size, misses both our first mark of 35% and the looser 0.3 eV that replaced it. Looking afterwards, we found each measured value between our lowest and typical ones, so these quickly made cells' most strained bonds are probably weaker than those that such measurements see. Only two of three measured orders were right, as H₂ came out harder to free from silicon than from its nitride. Two barriers met their mark of 25% on average, which says little: H₂'s release from silicon was 36% too high, and SiO₂'s typical barrier for H₂O matched a value that a model only extrapolates from the growth of cracks.", "known_errors": "In 14 such reactions of small molecules, all four functionals put the top too low against CCSD(T), by 0.16 to 0.23 eV on average (12 to 18%). So their agreement doesn't bound the error, and a rate may be 10³ to 10⁴ times too high at 25 °C, though tunnelling would raise the true one. Their energies of reaction were 0.03 to 0.05 eV off (4 to 8%). At 26 bonds in films, none of them a sulphide or selenide, our second DFT code agreed in r²SCAN+rVV10 to about 0.01 eV (1 to 2%). So did a 2×2×2 mesh, but for In₂O₃ and silicon's Si–Si, where it was 0.05 to 0.08 eV higher (3 to 13%). The search can miss the molecule's lowest pose near a bond, which leaves a barrier too low. The rest is by the learned potential. In a cell twice as wide, tops moved by 0.05 eV on average (3%) and products by 0.08 eV (13%), mostly down. The choice of random bonds leaves a typical value unsure by about 0.2 eV (11% of a top, and 27% of an energy of reaction), and a lowest value depends on these cells' few most strained bonds. In eight cases of silicon's compounds with no metal, a search with twice the effort moved no lowest or median top or energy of reaction by over 0.07 eV (7% of their mean size).", "definitions": "The molecule H–Y splits across one of the film's bonds M–X, to give M–Y and X–H. Here M is Si, X is C, and Y is the molecule's O. Energies over the free gas include the strain of making room in a cell of fixed volume, which a surface would spare, and which can outweigh the bonds' own energies in a dense film or for a large molecule. The molecule reacts alone, inside the film. A second molecule, a surface, a charge or a radical can lower the barrier greatly. Other reactions, as where H goes to an atom that isn't bonded to M, weren't searched, and may be easier or end lower. These products too may lie lower once they have moved further apart. The top is the path's highest saddle, and the barrier counts from the lowest minimum found before it, which is usually the intact molecule near the bond or bound to M. Its way through the film to that minimum isn't included, and may be the slower step. The potential also proposed other forms of the molecule and of the products near the path's two ends, and the ways between those and the path weren't followed. The energy of reaction is that of the products' lowest form found. Where the film relaxed lower once the gas was taken away, energies count from that. Rates are for one bond, by harmonic transition-state theory, with no tunnelling or back reaction. Only the molecule, M, X and X's own H vibrate, none more softly than 60 cm⁻¹. A prefactor goes with the barrier as given, and so holds the zero-point term. The rate at 1 bar is the rate once there times the chance that a molecule is there, in equilibrium with an ideal gas, and free energies have each gas at 1 bar. The film needn't last at these temperatures.", "search": "The cells have 396 such bonds. The potential searched 24 at random, and 24 more whose tops or products were their cell's lowest in a quicker look at the rest. At the random ones it found a saddle at 16, other bonds reacting too or instead at 3, products that didn't last at 3, no path at 1 and the molecule splitting at another bond first at 1. Those counts aren't DFT's.", "summary_eV": {"the lowest top over the free gas": {"r²SCAN+rVV10": 0.98, "r²SCAN": 1.2, "rev-vdW-DF2": 1.1, "PBE0-D3(BJ)": 1.0}, "the barrier at the bond with the lowest top": {"r²SCAN+rVV10": 0.96, "r²SCAN": 0.99, "rev-vdW-DF2": 0.97, "PBE0-D3(BJ)": 0.97}, "the lowest energy of reaction": {"r²SCAN+rVV10": -1.7, "r²SCAN": -1.51, "rev-vdW-DF2": -1.47, "PBE0-D3(BJ)": -1.56}, "a typical top over the free gas": {"r²SCAN+rVV10": 2.54, "r²SCAN": 2.77, "rev-vdW-DF2": 2.53, "PBE0-D3(BJ)": 2.67, "note": "It's over 3 bonds."}, "a typical barrier": {"r²SCAN+rVV10": 2.88, "r²SCAN": 2.9, "rev-vdW-DF2": 2.76, "PBE0-D3(BJ)": 2.93, "note": "It's over 3 bonds."}, "a typical energy of reaction": {"r²SCAN+rVV10": 0.6, "r²SCAN": 0.81, "rev-vdW-DF2": 0.72, "PBE0-D3(BJ)": 0.73, "note": "It's over 3 bonds."}}, "methods_agree_on": {"the sign of the lowest energy of reaction": true, "the sign of a typical energy of reaction": true, "the order of the bonds' tops": true, "the order of their energies of reaction": true}, "bonds": [{"cell": 2, "atoms_M_and_X": [2, 70], "chosen_for": "low products", "outcome": "The path has one saddle. The barrier counts from another minimum of the molecule's, which lies 0.09 eV under the path's start.", "over_the_free_gas_and_the_bare_film_eV": {"before the top": {"r²SCAN+rVV10": -0.22, "r²SCAN": 0.0, "rev-vdW-DF2": -0.08, "PBE0-D3(BJ)": -0.15}, "top": {"r²SCAN+rVV10": 1.21, "r²SCAN": 1.43, "rev-vdW-DF2": 1.26, "PBE0-D3(BJ)": 1.31}, "products": {"r²SCAN+rVV10": -1.7, "r²SCAN": -1.51, "rev-vdW-DF2": -1.47, "PBE0-D3(BJ)": -1.56}}, "barrier_eV": {"r²SCAN+rVV10": 1.42, "r²SCAN": 1.43, "rev-vdW-DF2": 1.34, "PBE0-D3(BJ)": 1.46}, "r²SCAN+rVV10": {"zero-point_energies_to_add_eV": {"before the top": 0.08, "top": 0.03, "products": 0.12}, "top's_imaginary_wavenumber_with_the_rest_of_the_film_held_per_cm": 276, "bare_film": {"M's_neighbours_Å": "H 1.47, C 1.89, C 1.90, C 1.91", "X's_neighbours_Å": "H 1.10, Si 1.89, Si 1.91, Si 1.96", "angles_at_X_from_M_degrees": [101, 103, 131], "distances_Å": {"M–X": 1.91}, "Bader_charges": {"M": 2.72, "X": -2.05}, "gap_at_Γ_eV": {"r²SCAN+rVV10": 3.07, "PBE0-D3(BJ)": 4.47}}, "before the top": {"distances_Å": {"M–X": 1.92, "M–Y": 3.77, "Y–H": 0.97, "X–H": 4.29}, "Bader_charges": {"M": 2.71, "X": -2.03, "Y": -1.23, "H": 0.6}, "Y's_neighbours_Å": "H 0.97, H 0.97", "gap_at_Γ_eV": {"r²SCAN+rVV10": 3.11, "PBE0-D3(BJ)": 4.48}}, "top": {"distances_Å": {"M–X": 2.66, "M–Y": 1.92, "Y–H": 1.02, "X–H": 1.79}, "Bader_charges": {"M": 2.66, "X": -1.84, "Y": -1.38, "H": 0.65}, "gap_at_Γ_eV": {"r²SCAN+rVV10": 3.02, "PBE0-D3(BJ)": 4.42}}, "products": {"distances_Å": {"M–X": 3.52, "M–Y": 1.65, "Y–H": 2.5, "X–H": 1.09}, "Bader_charges": {"M": 2.87, "X": -1.44, "Y": -1.46, "H": 0.02}, "Y's_neighbours_Å": "H 0.97, Si 1.65", "gap_at_Γ_eV": {"r²SCAN+rVV10": 3.09, "PBE0-D3(BJ)": 4.47}}, "atoms_about_M_at_the_top_Å": "Si(M) 0.00 0.00 0.00; H -0.50 0.87 1.09; C -1.58 -0.68 -0.66; C 0.87 -1.40 0.94; O(Y) 0.05 1.52 -1.17; H(H) 0.96 1.27 -1.55; H -2.07 -1.03 0.27; H 1.86 0.81 1.25; H -2.20 0.14 -1.03; H 0.72 -2.31 0.35; H 0.13 2.41 -0.78; H 1.95 -1.25 1.02; C(X) 2.15 -0.07 -1.57; H 0.90 2.28 1.19; H -1.31 -0.96 2.42; H 1.93 0.48 -2.51; Si 1.93 -1.81 -2.18; H 0.02 0.19 -3.47; H 1.72 3.50 -1.01; H -1.82 3.50 -1.02; Si 3.96 0.45 -1.31; H 0.14 3.86 -2.52; Si 3.05 3.26 -1.63; C 2.41 2.78 -3.51", "rates": {"25 °C": {"log10_prefactor_per_s": 13.1, "log10_rate_once_there_per_s": -10.9, "log10_rate_at_1_bar_per_s": -15.6, "its_range_over_the_methods": [-19.4, -15.6], "free_energy_of_reaction_eV": -1.13}, "400 °C": {"log10_prefactor_per_s": 12.6, "log10_rate_once_there_per_s": 1.9, "log10_rate_at_1_bar_per_s": -4.1, "its_range_over_the_methods": [-5.8, -4.1], "free_energy_of_reaction_eV": -0.51}, "900 °C": {"log10_prefactor_per_s": 12.4, "log10_rate_once_there_per_s": 6.3, "log10_rate_at_1_bar_per_s": 0.0, "its_range_over_the_methods": [-0.9, 0.0], "free_energy_of_reaction_eV": 0.27}}}}, {"cell": 2, "atoms_M_and_X": [12, 54], "chosen_for": "being typical", "outcome": "The path has one saddle. The barrier counts from another minimum of the molecule's, which lies 0.05 eV under the path's start.", "over_the_free_gas_and_the_bare_film_eV": {"before the top": {"r²SCAN+rVV10": -0.29, "r²SCAN": -0.07, "rev-vdW-DF2": -0.16, "PBE0-D3(BJ)": -0.21}, "top": {"r²SCAN+rVV10": 2.34, "r²SCAN": 2.57, "rev-vdW-DF2": 2.37, "PBE0-D3(BJ)": 2.46}, "products": {"r²SCAN+rVV10": 0.54, "r²SCAN": 0.75, "rev-vdW-DF2": 0.66, "PBE0-D3(BJ)": 0.7}}, "barrier_eV": {"r²SCAN+rVV10": 2.63, "r²SCAN": 2.64, "rev-vdW-DF2": 2.54, "PBE0-D3(BJ)": 2.67}, "r²SCAN+rVV10": {"zero-point_energies_to_add_eV": {"before the top": 0.08, "top": -0.02, "products": 0.08}, "top's_imaginary_wavenumber_with_the_rest_of_the_film_held_per_cm": 932, "bare_film": {"M's_neighbours_Å": "H 1.49, C 1.84, C 1.86, C 1.88", "X's_neighbours_Å": "Si 1.86, Si 1.91, Si 1.96, Si 1.97", "angles_at_X_from_M_degrees": [95, 104, 109], "distances_Å": {"M–X": 1.86}, "Bader_charges": {"M": 2.76, "X": -2.66}, "gap_at_Γ_eV": {"r²SCAN+rVV10": 3.07, "PBE0-D3(BJ)": 4.47}}, "before the top": {"distances_Å": {"M–X": 1.86, "M–Y": 4.43, "Y–H": 0.97, "X–H": 3.89}, "Bader_charges": {"M": 2.76, "X": -2.68, "Y": -1.24, "H": 0.61}, "Y's_neighbours_Å": "H 0.97, H 0.97", "gap_at_Γ_eV": {"r²SCAN+rVV10": 3.06, "PBE0-D3(BJ)": 4.46}}, "top": {"distances_Å": {"M–X": 2.39, "M–Y": 1.82, "Y–H": 1.12, "X–H": 1.58}, "Bader_charges": {"M": 2.78, "X": -2.47, "Y": -1.36, "H": 0.54}, "gap_at_Γ_eV": {"r²SCAN+rVV10": 3.06, "PBE0-D3(BJ)": 4.43}}, "products": {"distances_Å": {"M–X": 3.02, "M–Y": 1.66, "Y–H": 2.27, "X–H": 1.09}, "Bader_charges": {"M": 2.85, "X": -1.95, "Y": -1.44, "H": -0.06}, "Y's_neighbours_Å": "H 0.97, Si 1.66", "gap_at_Γ_eV": {"r²SCAN+rVV10": 3.07, "PBE0-D3(BJ)": 4.47}}, "atoms_about_M_at_the_top_Å": "Si(M) 0.00 0.00 0.00; H -1.14 -0.24 -0.95; O(Y) -1.23 0.67 1.17; C 0.28 -1.64 0.75; C 1.12 0.62 -1.37; H(H) -0.26 0.92 1.69; H 1.35 -0.35 -1.82; H 0.39 1.06 -2.05; C(X) 1.31 1.10 1.67; H -1.66 1.49 0.88; Si -0.59 -2.76 -0.51; H -0.24 2.85 0.24; Si 0.62 2.90 1.47; Si 3.09 0.85 1.01; Si 1.31 0.15 3.38; H -1.04 1.94 3.06; C -0.35 -0.72 3.69; H -3.38 1.64 -0.47; H -1.26 -0.12 3.65; C -0.41 2.83 3.03; H 2.95 2.85 1.86", "rates": {"25 °C": {"log10_prefactor_per_s": 13.7, "log10_rate_once_there_per_s": -30.8, "log10_rate_at_1_bar_per_s": -34.2, "its_range_over_the_methods": [-38.1, -34.2], "free_energy_of_reaction_eV": 1.07}, "400 °C": {"log10_prefactor_per_s": 12.6, "log10_rate_once_there_per_s": -7.1, "log10_rate_at_1_bar_per_s": -12.5, "its_range_over_the_methods": [-14.2, -12.5], "free_energy_of_reaction_eV": 1.67}, "900 °C": {"log10_prefactor_per_s": 12.3, "log10_rate_once_there_per_s": 1.0, "log10_rate_at_1_bar_per_s": -4.9, "its_range_over_the_methods": [-5.9, -4.9], "free_energy_of_reaction_eV": 2.44}}}}, {"cell": 2, "atoms_M_and_X": [27, 80], "chosen_for": "being typical", "outcome": "The path has one saddle. The barrier counts from another minimum of the molecule's, which lies 0.03 eV under the path's start. The products' lowest form is 0.14 eV under the path's own end.", "over_the_free_gas_and_the_bare_film_eV": {"before the top": {"r²SCAN+rVV10": -0.29, "r²SCAN": -0.07, "rev-vdW-DF2": -0.16, "PBE0-D3(BJ)": -0.21}, "top": {"r²SCAN+rVV10": 2.78, "r²SCAN": 3.0, "rev-vdW-DF2": 2.74, "PBE0-D3(BJ)": 2.92}, "products": {"r²SCAN+rVV10": 0.8, "r²SCAN": 1.02, "rev-vdW-DF2": 0.9, "PBE0-D3(BJ)": 0.93}}, "barrier_eV": {"r²SCAN+rVV10": 3.07, "r²SCAN": 3.08, "rev-vdW-DF2": 2.9, "PBE0-D3(BJ)": 3.13}, "r²SCAN+rVV10": {"zero-point_energies_to_add_eV": {"before the top": 0.08, "top": -0.06, "products": 0.16}, "top's_imaginary_wavenumber_with_the_rest_of_the_film_held_per_cm": 884, "bare_film": {"M's_neighbours_Å": "C 1.85, C 1.90, C 1.90, C 1.92", "X's_neighbours_Å": "H 1.10, H 1.10, Si 1.89, Si 1.90", "angles_at_X_from_M_degrees": [106, 108, 109], "distances_Å": {"M–X": 1.9}, "Bader_charges": {"M": 2.76, "X": -1.39}, "gap_at_Γ_eV": {"r²SCAN+rVV10": 3.07, "PBE0-D3(BJ)": 4.47}}, "before the top": {"distances_Å": {"M–X": 1.89, "M–Y": 5.68, "Y–H": 0.97, "X–H": 5.06}, "Bader_charges": {"M": 2.76, "X": -1.4, "Y": -1.24, "H": 0.61}, "Y's_neighbours_Å": "H 0.97, H 0.97", "gap_at_Γ_eV": {"r²SCAN+rVV10": 3.06, "PBE0-D3(BJ)": 4.45}}, "top": {"distances_Å": {"M–X": 2.4, "M–Y": 1.95, "Y–H": 1.27, "X–H": 1.26}, "Bader_charges": {"M": 2.66, "X": -1.15, "Y": -1.35, "H": 0.4}, "gap_at_Γ_eV": {"r²SCAN+rVV10": 3.07, "PBE0-D3(BJ)": 4.46}}, "products": {"distances_Å": {"M–X": 3.65, "M–Y": 1.64, "Y–H": 2.23, "X–H": 1.09}, "Bader_charges": {"M": 2.86, "X": -0.66, "Y": -1.45, "H": 0.03}, "Y's_neighbours_Å": "H 0.97, Si 1.64", "gap_at_Γ_eV": {"r²SCAN+rVV10": 3.06, "PBE0-D3(BJ)": 4.46}}, "atoms_about_M_at_the_top_Å": "Si(M) 0.00 0.00 0.00; C -1.60 -0.90 -0.36; C 1.04 0.55 -1.47; H(H) -0.37 1.65 0.91; O(Y) -1.17 1.56 -0.08; C 1.16 -1.57 0.65; H -2.20 -0.71 0.54; C(X) 0.51 1.49 1.80; H -2.09 -0.37 -1.18; H -1.04 2.13 -0.86; H 0.69 0.59 2.39; Si 0.19 -0.56 -2.75; H -0.14 2.12 2.44; C 3.09 0.68 0.79; Si 2.11 2.27 1.22; H -0.27 2.90 -1.97; H -2.89 1.95 0.87; H -3.30 1.00 -1.07; H -0.15 3.81 0.69; H 2.12 1.40 3.60; C -3.61 2.73 1.11", "rates": {"25 °C": {"log10_prefactor_per_s": 14.4, "log10_rate_once_there_per_s": -37.4, "log10_rate_at_1_bar_per_s": -40.9, "its_range_over_the_methods": [-44.7, -40.2], "free_energy_of_reaction_eV": 1.41}, "400 °C": {"log10_prefactor_per_s": 13.0, "log10_rate_once_there_per_s": -9.9, "log10_rate_at_1_bar_per_s": -15.4, "its_range_over_the_methods": [-17.1, -15.1], "free_energy_of_reaction_eV": 2.04}, "900 °C": {"log10_prefactor_per_s": 12.6, "log10_rate_once_there_per_s": -0.6, "log10_rate_at_1_bar_per_s": -6.5, "its_range_over_the_methods": [-7.5, -6.3], "free_energy_of_reaction_eV": 2.84}}}}, {"cell": 2, "atoms_M_and_X": [39, 50], "chosen_for": "a low top", "outcome": "The path has one saddle. The barrier counts from another minimum of the molecule's, which lies 0.32 eV under the path's start. With the rest of the film held, the reacting atoms have no unstable vibration at the top, so their softest stands in for it, and any rate is rougher.", "over_the_free_gas_and_the_bare_film_eV": {"before the top": {"r²SCAN+rVV10": 0.02, "r²SCAN": 0.21, "rev-vdW-DF2": 0.14, "PBE0-D3(BJ)": 0.03}, "top": {"r²SCAN+rVV10": 0.98, "r²SCAN": 1.2, "rev-vdW-DF2": 1.1, "PBE0-D3(BJ)": 1.0}, "products": {"r²SCAN+rVV10": -1.12, "r²SCAN": -0.93, "rev-vdW-DF2": -0.87, "PBE0-D3(BJ)": -1.16}}, "barrier_eV": {"r²SCAN+rVV10": 0.96, "r²SCAN": 0.99, "rev-vdW-DF2": 0.97, "PBE0-D3(BJ)": 0.97}, "r²SCAN+rVV10": {"zero-point_energies_to_add_eV": {"before the top": 0.06, "top": 0.06, "products": 0.1}, "bare_film": {"M's_neighbours_Å": "H 1.49, C 1.88, C 1.91, C 1.92", "X's_neighbours_Å": "Si 1.90, Si 1.92, Si 1.93, Si 1.96", "angles_at_X_from_M_degrees": [82, 110, 130], "distances_Å": {"M–X": 1.92}, "Bader_charges": {"M": 2.71, "X": -2.68}, "gap_at_Γ_eV": {"r²SCAN+rVV10": 3.07, "PBE0-D3(BJ)": 4.47}}, "before the top": {"distances_Å": {"M–X": 1.92, "M–Y": 3.72, "Y–H": 0.97, "X–H": 3.59}, "Bader_charges": {"M": 2.72, "X": -2.66, "Y": -1.23, "H": 0.6}, "Y's_neighbours_Å": "H 0.97, H 0.97", "gap_at_Γ_eV": {"r²SCAN+rVV10": 3.03, "PBE0-D3(BJ)": 4.45}}, "top": {"distances_Å": {"M–X": 2.55, "M–Y": 1.81, "Y–H": 0.98, "X–H": 2.35}, "Bader_charges": {"M": 2.77, "X": -2.56, "Y": -1.43, "H": 0.69}, "gap_at_Γ_eV": {"r²SCAN+rVV10": 3.06, "PBE0-D3(BJ)": 4.43}}, "products": {"distances_Å": {"M–X": 3.16, "M–Y": 1.67, "Y–H": 1.92, "X–H": 1.1}, "Bader_charges": {"M": 2.87, "X": -2.07, "Y": -1.46, "H": 0.07}, "Y's_neighbours_Å": "H 0.97, Si 1.67", "gap_at_Γ_eV": {"r²SCAN+rVV10": 3.12, "PBE0-D3(BJ)": 4.5}}, "atoms_about_M_at_the_top_Å": "Si(M) 0.00 0.00 0.00; H -0.91 0.40 1.10; O(Y) 0.64 1.69 0.08; C -1.21 -0.48 -1.32; C 1.04 -1.30 0.84; H 0.71 -1.35 1.89; H 0.32 2.30 0.77; H(H) 1.38 1.97 -0.51; H 2.09 -1.00 0.87; C(X) 1.66 0.12 -1.94; Si 0.07 -0.51 -2.73; H -1.16 -1.00 2.32; H -1.09 2.09 1.77; H -1.26 2.95 -1.16; Si 2.77 -1.38 -1.81; Si 2.77 1.47 -2.62; H 2.68 3.14 -0.60; H 3.07 2.72 1.64; C 3.10 3.04 -1.62; H 3.38 -1.59 -3.15; H 2.20 2.03 -3.88; H 2.67 3.88 -2.17", "rates": {"25 °C": {"log10_prefactor_per_s": 12.4, "log10_rate_once_there_per_s": -3.8, "log10_rate_at_1_bar_per_s": -12.4, "its_range_over_the_methods": [-16.0, -12.4], "free_energy_of_reaction_eV": -0.57}, "400 °C": {"log10_prefactor_per_s": 12.4, "log10_rate_once_there_per_s": 5.2, "log10_rate_at_1_bar_per_s": -2.7, "its_range_over_the_methods": [-4.3, -2.7], "free_energy_of_reaction_eV": 0.05}, "900 °C": {"log10_prefactor_per_s": 12.3, "log10_rate_once_there_per_s": 8.2, "log10_rate_at_1_bar_per_s": 0.8, "its_range_over_the_methods": [-0.1, 0.8], "free_energy_of_reaction_eV": 0.84}}}}, {"cell": 3, "atoms_M_and_X": [7, 56], "chosen_for": "a low top", "outcome": "The path has one saddle.", "over_the_free_gas_and_the_bare_film_eV": {"before the top": {"r²SCAN+rVV10": -0.31, "r²SCAN": -0.1, "rev-vdW-DF2": -0.2, "PBE0-D3(BJ)": -0.26}, "top": {"r²SCAN+rVV10": 1.09, "r²SCAN": 1.3, "rev-vdW-DF2": 1.14, "PBE0-D3(BJ)": 1.22}, "products": {"r²SCAN+rVV10": 0.72, "r²SCAN": 0.92, "rev-vdW-DF2": 0.86, "PBE0-D3(BJ)": 0.79}}, "barrier_eV": {"r²SCAN+rVV10": 1.4, "r²SCAN": 1.4, "rev-vdW-DF2": 1.34, "PBE0-D3(BJ)": 1.47}, "r²SCAN+rVV10": {"zero-point_energies_to_add_eV": {"before the top": 0.07, "top": -0.05, "products": 0.1}, "top's_imaginary_wavenumber_with_the_rest_of_the_film_held_per_cm": 760, "bare_film": {"M's_neighbours_Å": "C 1.88, C 1.89, C 1.90, C 1.90", "X's_neighbours_Å": "Si 1.85, Si 1.90, Si 1.90, Si 1.94", "angles_at_X_from_M_degrees": [86, 121, 122], "distances_Å": {"M–X": 1.9}, "Bader_charges": {"M": 2.72, "X": -2.68}, "gap_at_Γ_eV": {"r²SCAN+rVV10": 2.92, "PBE0-D3(BJ)": 4.32}}, "before the top": {"distances_Å": {"M–X": 1.91, "M–Y": 3.26, "Y–H": 0.97, "X–H": 2.09}, "Bader_charges": {"M": 2.72, "X": -2.68, "Y": -1.25, "H": 0.59}, "Y's_neighbours_Å": "H 0.97, H 0.97", "gap_at_Γ_eV": {"r²SCAN+rVV10": 2.94, "PBE0-D3(BJ)": 4.33}}, "top": {"distances_Å": {"M–X": 2.13, "M–Y": 1.96, "Y–H": 1.27, "X–H": 1.28}, "Bader_charges": {"M": 2.8, "X": -2.56, "Y": -1.34, "H": 0.44}, "gap_at_Γ_eV": {"r²SCAN+rVV10": 2.88, "PBE0-D3(BJ)": 4.28}}, "products": {"distances_Å": {"M–X": 2.61, "M–Y": 1.74, "Y–H": 1.59, "X–H": 1.08}, "Bader_charges": {"M": 2.86, "X": -2.19, "Y": -1.42, "H": 0.11}, "Y's_neighbours_Å": "H 0.97, Si 1.74", "gap_at_Γ_eV": {"r²SCAN+rVV10": 2.79, "PBE0-D3(BJ)": 4.19}}, "atoms_about_M_at_the_top_Å": "Si(M) 0.00 0.00 0.00; C -0.14 0.78 1.70; C 1.71 -0.81 -0.24; H(H) -0.40 1.14 -1.53; C -1.48 -1.25 0.16; O(Y) 0.24 1.82 -0.66; C(X) -0.61 -0.02 -2.04; H -1.16 1.15 1.86; H 0.52 1.66 1.80; H -0.15 2.50 -0.10; Si -1.41 -1.70 -1.71; Si 2.84 0.51 -1.02; H -2.54 2.15 -0.52; Si 0.72 0.03 -3.32; C -3.09 1.28 -0.90; Si -2.39 0.53 -2.47; H 2.42 2.50 0.46; C 2.17 1.08 -2.73; H 1.89 2.13 -2.64; C 1.37 -1.73 -3.35; C -3.09 -1.19 -2.47; H 0.20 2.55 -4.08; C -2.23 1.28 -4.20", "rates": {"25 °C": {"log10_prefactor_per_s": 14.1, "log10_rate_once_there_per_s": -9.6, "log10_rate_at_1_bar_per_s": -12.4, "its_range_over_the_methods": [-16.0, -12.4], "free_energy_of_reaction_eV": 1.27}, "400 °C": {"log10_prefactor_per_s": 12.8, "log10_rate_once_there_per_s": 2.3, "log10_rate_at_1_bar_per_s": -2.8, "its_range_over_the_methods": [-4.3, -2.8], "free_energy_of_reaction_eV": 1.9}, "900 °C": {"log10_prefactor_per_s": 12.4, "log10_rate_once_there_per_s": 6.4, "log10_rate_at_1_bar_per_s": 0.8, "its_range_over_the_methods": [-0.1, 0.8], "free_energy_of_reaction_eV": 2.69}}}}, {"cell": 3, "atoms_M_and_X": [35, 81], "chosen_for": "being typical", "outcome": "The path has one saddle.", "over_the_free_gas_and_the_bare_film_eV": {"before the top": {"r²SCAN+rVV10": -0.44, "r²SCAN": -0.25, "rev-vdW-DF2": -0.39, "PBE0-D3(BJ)": -0.38}, "top": {"r²SCAN+rVV10": 2.5, "r²SCAN": 2.73, "rev-vdW-DF2": 2.47, "PBE0-D3(BJ)": 2.62}, "products": {"r²SCAN+rVV10": 0.46, "r²SCAN": 0.67, "rev-vdW-DF2": 0.6, "PBE0-D3(BJ)": 0.58}}, "barrier_eV": {"r²SCAN+rVV10": 2.94, "r²SCAN": 2.98, "rev-vdW-DF2": 2.85, "PBE0-D3(BJ)": 3.0}, "r²SCAN+rVV10": {"zero-point_energies_to_add_eV": {"before the top": 0.05, "top": -0.04, "products": 0.15}, "top's_imaginary_wavenumber_with_the_rest_of_the_film_held_per_cm": 832, "bare_film": {"M's_neighbours_Å": "C 1.88, C 1.91, C 1.91, C 1.93", "X's_neighbours_Å": "H 1.10, H 1.10, Si 1.86, Si 1.88", "angles_at_X_from_M_degrees": [107, 108, 111], "distances_Å": {"M–X": 1.88}, "Bader_charges": {"M": 2.72, "X": -1.46}, "gap_at_Γ_eV": {"r²SCAN+rVV10": 2.92, "PBE0-D3(BJ)": 4.32}}, "before the top": {"distances_Å": {"M–X": 1.88, "M–Y": 4.49, "Y–H": 0.97, "X–H": 3.21}, "Bader_charges": {"M": 2.72, "X": -1.42, "Y": -1.25, "H": 0.6}, "Y's_neighbours_Å": "H 0.97, H 0.97", "gap_at_Γ_eV": {"r²SCAN+rVV10": 2.92, "PBE0-D3(BJ)": 4.32}}, "top": {"distances_Å": {"M–X": 2.24, "M–Y": 2.0, "Y–H": 1.29, "X–H": 1.27}, "Bader_charges": {"M": 2.74, "X": -1.26, "Y": -1.31, "H": 0.4}, "gap_at_Γ_eV": {"r²SCAN+rVV10": 2.93, "PBE0-D3(BJ)": 4.33}}, "products": {"distances_Å": {"M–X": 3.22, "M–Y": 1.67, "Y–H": 2.45, "X–H": 1.08}, "Bader_charges": {"M": 2.85, "X": -0.7, "Y": -1.44, "H": -0.02}, "Y's_neighbours_Å": "H 0.96, Si 1.67", "gap_at_Γ_eV": {"r²SCAN+rVV10": 2.98, "PBE0-D3(BJ)": 4.37}}, "atoms_about_M_at_the_top_Å": "Si(M) 0.00 0.00 0.00; H(H) 1.76 -0.23 0.53; C -0.59 1.29 1.25; C -0.83 -1.70 -0.05; C -0.36 0.99 -1.68; O(Y) 1.09 -0.52 1.59; C(X) 2.14 -0.04 -0.67; H 0.30 1.94 1.31; H -1.35 1.91 0.80; H -1.36 1.42 -1.53; H 0.33 1.85 -1.65; H 1.30 0.22 2.17; H 2.21 0.97 -1.05; H 3.09 -0.19 -0.11; Si 2.12 -1.43 -1.91; Si 0.34 -3.18 0.43; Si -0.98 0.69 3.02; C -1.45 -1.13 2.99; H 3.24 -1.21 2.04; C 1.05 -3.12 2.32; Si 0.06 -2.08 3.73; Si 2.94 -2.64 2.27; H 3.34 2.12 -2.34; H 2.32 -1.03 4.13; H 4.80 0.05 -1.25", "rates": {"25 °C": {"log10_prefactor_per_s": 13.0, "log10_rate_once_there_per_s": -36.6, "log10_rate_at_1_bar_per_s": -36.8, "its_range_over_the_methods": [-40.3, -36.0], "free_energy_of_reaction_eV": 1.06}, "400 °C": {"log10_prefactor_per_s": 11.9, "log10_rate_once_there_per_s": -10.1, "log10_rate_at_1_bar_per_s": -13.4, "its_range_over_the_methods": [-15.1, -13.2], "free_energy_of_reaction_eV": 1.69}, "900 °C": {"log10_prefactor_per_s": 11.6, "log10_rate_once_there_per_s": -1.1, "log10_rate_at_1_bar_per_s": -5.3, "its_range_over_the_methods": [-6.3, -5.2], "free_energy_of_reaction_eV": 2.49}}}}], "run_times": ["r²SCAN+rVV10 relaxation of the film alone, in VASP, 3 runs (144 atoms): 176 to 213 s each on 16 vCPUs (AMD EPYC, Intel Xeon).", "a search for the reaction's paths with the learned potential PET-MAD and D3(BJ), 3 runs (147 atoms): 6,640 to 8,168 s each on 8 vCPUs (AMD EPYC).", "r²SCAN+rVV10 search for the saddle and its two sides, in VASP, with the learned potential PET-MAD choosing the steps, 6 runs (147 atoms): 1,360 to 2,656 s each on 16 vCPUs (AMD EPYC, Intel Xeon).", "r²SCAN+rVV10 relaxation of the products, in VASP, with the learned potential PET-MAD choosing the steps, 6 runs (147 atoms): 182 to 315 s each on 16 vCPUs (AMD EPYC).", "single points in r²SCAN+rVV10, then rev-vdW-DF2, then r²SCAN, then PBE0-D3(BJ), in VASP, 21 runs (3 to 147 atoms): 158 to 1,303 s each on 16 vCPUs (AMD EPYC, Intel Xeon).", "r²SCAN+rVV10 vibrations of the reacting atoms, by finite differences, in VASP, 24 runs (144 to 147 atoms): 561 to 2,294 s each on 16 vCPUs (AMD EPYC, Intel Xeon).", "r²SCAN+rVV10 single points with no spin, opposed spins and as a triplet, in VASP, 12 runs (147 atoms): 340 to 569 s each on 16 vCPUs (AMD EPYC, Intel Xeon).", "r²SCAN+rVV10 relaxation of the film once the gas is taken out, in VASP, with the learned potential PET-MAD choosing the steps, 6 runs (144 atoms): 158 to 305 s each on 16 vCPUs (AMD EPYC).", "r²SCAN+rVV10 relaxation and vibrations of the free gas, in VASP (3 atoms): 507 s on 16 vCPUs (Intel Xeon)."]}